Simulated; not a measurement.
{"formula": "Ba5SnTe6", "space_group": "C2/m", "property": "relaxed structure and formation energy", "method": {"name": "r²SCAN+rVV10", "program": "dft", "known_error": "On compounds with a large volume per atom in our tests, it missed measured formation enthalpies by 0.06 eV per atom and volumes by 1.7% on average. Its competing phases and elements may have used any of our builds. Put on one zero, their energies agreed within 0.13 meV per atom in nine of ten, but about one magnetic run in fifty ended in another state."}, "notes": ["A learned potential took the relaxation's first steps, and DFT finished it. No distortion of lower symmetry was looked for, except any that an order of spins or orbitals brings, so the crystal may be unstable against one.", "The values with spin–orbit coupling rest on a further run, with no atom moved. All the others leave it out.", "The hull is built from a list of measured and predicted phases of these elements, in the same method. Most of those were relaxed by a learned potential and then loosely by DFT, which in a few left the potential's cell as it was.", "A label such as Ba1 counts that element's sites, in the structure's order.", "The formation energy is relative to bcc Ba, grey Sn and trigonal Te.", "Our list of phases has no other structure of this formula, so none was compared.", "The gap in r²SCAN+rVV10 is typically 20 to 30% too narrow, by our tests.", "With spin–orbit coupling a gap in r²SCAN+rVV10 is usually too narrow, so it needn't be nearer the real one than the gap without."], "values": {"formation_energy_eV_per_atom": -1.772, "energy_above_hull_meV_per_atom": 37, "cohesive_energy_eV_per_atom": 4.24, "band_gap_eV": 1.96, "gap_is_direct": false, "least_direct_gap_eV": 2.15, "density_g_per_cm3": 5.26, "volume_Å3_per_atom": 41.36, "magnetic_order": "none", "formation_energy_with_spin_orbit_eV_per_atom": -1.764, "band_gap_with_spin_orbit_eV": 1.83, "least_direct_gap_with_spin_orbit_eV": 2.06, "dimensions_of_bonding": 3, "is_polar": false, "nearest_neighbours_Å": {"Sn–Te": 3.33, "Ba–Te": 3.45}, "neighbours": {"Ba1": "6 Te (4 at 3.45 and 2 at 3.59 Å) [BaTe₆ octahedron, angles 86 to 94°]", "Ba2": "6 Te (4 at 3.46 and 2 at 3.57 Å) [BaTe₆ octahedron, angles 85 to 92°]", "Ba3": "6 Te at 3.47 Å [BaTe₆ octahedron, angles 85 to 92°]", "Sn": "6 Te at 3.33 Å [SnTe₆ octahedron]", "Te1": "1 Sn at 3.33 Å and 5 Ba (2 at 3.46, 2 at 3.47 and 1 at 3.59 Å)", "Te2": "1 Sn at 3.33 Å and 5 Ba at 3.45 to 3.57 Å"}, "lowest_mixture_of_other_formulas": [{"formula": "BaTe", "space_group": "Fm-3m", "share_of_atoms": 0.833, "formation_energy_eV_per_atom": -2.114, "structure_is_from": "the Materials Project"}, {"formula": "SnTe", "space_group": "Fm-3m", "share_of_atoms": 0.167, "formation_energy_eV_per_atom": -0.283, "structure_is_from": "the Materials Project"}], "energy_above_that_mixture_meV_per_atom": 37}, "structure": {"cell": {"a": 8.472, "b": 14.67, "c": 8.472, "beta": 109.51}, "sites": [["Ba", "2a", 0, 0, 0], ["Ba", "4g", 0, 0.3315, 0], ["Ba", "4h", 0, 0.1661, 0.5], ["Sn", "2d", 0, 0.5, 0.5], ["Te", "4i", 0.2618, 0, 0.7429], ["Te", "8j", 0.2403, 0.34, 0.7414]], "relaxed_in": "r²SCAN+rVV10", "before_relaxation": {"source": "a calculated one from the Alexandria database", "space_group": "C2/m", "cell": {"a": 8.563, "b": 14.829, "c": 8.56, "beta": 109.51}, "sites": [["Ba", "2a", 0, 0, 0], ["Ba", "4g", 0, 0.3321, 0], ["Ba", "4h", 0, 0.1663, 0.5], ["Sn", "2d", 0, 0.5, 0.5], ["Te", "4i", 0.2615, 0, 0.7423], ["Te", "8j", 0.2405, 0.34, 0.7416]]}}, "notes_on_the_results": {"notes": ["Through their 6 Te, Ba1 and Ba2 each share edges with 10 Ba and 2 Sn, and corners with 4 Ba (Ba–Te–Ba 175 to 176°) and 2 Sn. Through its 6 Te, Ba3 shares edges with 9 Ba and 3 Sn, and corners with 6 Ba (Ba–Te–Ba 175 to 176°). Through its 6 Te, Sn shares edges with 12 Ba, and corners with 6 Ba.", "The relaxed crystal is itself among the listed phases, one from Alexandria.", "No moments survive from a start with parallel spins.", "The band gap is indirect, from the zone-boundary point k = (0, 0, 0.5) to the zone-boundary point k = (0.5, 0.5, −0.5). The least direct gap lies at the zone-boundary point k = (0.5, 0.5, −0.5). Here k is in the reciprocal axes of the conventional cell."]}, "run_times": {"relaxation_and_ground_state": ["The learned potential PET-MAD, first guess at the structure, which DFT may not use (12 atoms): 14 s on 4 vCPUs (AMD EPYC).", "r²SCAN+rVV10 single point, 2 runs (12 atoms): 12 s (16 k-points) and 21 s (3×3×3 k-mesh, spin-polarised) on 4 vCPUs (AMD EPYC).", "r²SCAN+rVV10 relaxation, 2 runs (12 atoms): 15 s (3×3×3 k-mesh, 4 steps) and 18 s (84 k-points, 2 steps) on 16 vCPUs (AMD EPYC).", "r²SCAN+rVV10 single point with band energies, 2 runs (12 atoms, 3×3×3 k-mesh): 11 s (bands at 37 k-points) and 13 s (bands at 52 k-points) on 16 vCPUs (AMD EPYC).", "r²SCAN+rVV10 single point with band energies (12 atoms, 3×3×3 k-mesh, bands at 10 k-points): 18 s on 4 vCPUs (AMD EPYC).", "r²SCAN+rVV10+SOC single point with band energies, 2 runs (12 atoms, 16 k-points): 18 s (bands at 10 k-points) and 24 s (with a search for the band edges over many further k-points) on 16 vCPUs (AMD EPYC).", "Together these used 31 vCPU-minutes."]}}